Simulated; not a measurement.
{"formula": "C3H10NI", "space_group": "P2_1/m", "property": "orbital make-up of the electronic states", "method": {"name": "r²SCAN+rVV10, with Löwdin's projections of the states", "program": "our DFT code", "known_error": "In our tests on 61 crystals, our DFT code and VASP agreed within 0.05 eV on a centre and 1 point on a share nine times in ten, but another choice of orbitals often changes a share by 10 to 60% of itself, and typically moves a centre by 0.1 eV, or by 0.3 for an early metal's d and 0.7 for a metal's p."}, "notes": ["Our DFT code projects the states on free atoms' orbitals, made orthogonal by Löwdin's method, and our own script averages over energy, so counts and shares are approximate.", "A shell's centre is the mean energy of the middle 80% of its filled states, over all its element's atoms, and its marks are the means around their 10% and 90% points. Its count includes its share of the bonds, so a formally empty shell has one too.", "Energies are from the valence-band top, and states are counted down to −12 eV. A shell may have gaps between its marks, so its centre is a mean and needn't be a level. Weight in a distant band can pull a mark far out, and the centre too.", "The shares of the highest filled and the lowest empty state are means over any states that are degenerate with them. Those within 0.3 eV can differ, since a flatter band nearby can outweigh that state.", "These states are calculated without spin–orbit coupling, which would split I 5p.", "The remaining notes are on the crystal's structure and ground state.", "In a crystal of molecules, the gap in r²SCAN+rVV10 was typically 35 to 45% narrower than by G₀W₀ in our tests.", "With spin–orbit coupling a gap in r²SCAN+rVV10 is usually too narrow, so it needn't be nearer the real one than the gap without."], "caution": "Some of these results are doubtful; see the notes after them.", "structure": {"cell": {"a": 5.461, "b": 8.118, "c": 6.973, "beta": 103.44}, "sites": [["C", "2e", 0.217, 0.25, 0.1285], ["C", "4f", 0.0967, 0.5988, 0.7387], ["H", "2e", 0.0921, 0.25, -0.0181], ["H", "2e", 0.1859, 0.25, 0.4149], ["H", "4f", 0.027, -0.0082, 0.2819], ["H", "4f", 0.205, 0.6035, 0.6259], ["H", "4f", 0.223, 0.5968, 0.8849], ["H", "4f", 0.3336, 0.1396, 0.1503], ["N", "2e", 0.0604, 0.25, 0.2767], ["I", "2e", 0.5389, 0.25, 0.7025]], "relaxed_in": "r²SCAN+rVV10", "starting_structure": "a measured one from the Crystallography Open Database"}, "values": {"filled_shells": {"C 2p": {"electrons_per_atom": 3.1, "centre_eV": -5.5, "lower_mark_eV": -8.1, "upper_mark_eV": -4.3}, "H 1s": {"electrons_per_atom": 0.7, "centre_eV": -5.78, "lower_mark_eV": -10.5, "upper_mark_eV": -4.3}, "N 2p": {"electrons_per_atom": 2.9, "centre_eV": -7.2, "lower_mark_eV": -10.8, "upper_mark_eV": -4.3}, "I 5p": {"electrons_per_atom": 5.7, "centre_eV": -0.35, "lower_mark_eV": -0.6, "upper_mark_eV": -0.1}}, "shares_within_0.3_eV_of_the_valence_band_top_percent": {"I 5p": 95, "C 2p": 2, "N 2p": 1, "H 1s": 1, "the rest": 1}, "shares_within_0.3_eV_of_the_conduction_band_bottom_percent": {"H 1s": 35, "C 2p": 18, "N 2p": 1, "I 5p": 1, "the rest": 44}, "shares_of_the_highest_filled_state_percent": {"I 5p": 97, "C 2p": 2, "N 2p": 1, "the rest": 1}, "shares_of_the_lowest_empty_state_percent": {"H 1s": 47, "C 2p": 5, "N 2p": 3, "I 5p": 1, "the rest": 44}}, "ground_state": {"method": "r²SCAN+rVV10", "program": "our DFT code", "energy_above_hull_meV_per_atom": 84, "magnetic_order": "none"}, "notes_on_the_results": {"notes": ["What a shell has below the lowest energy that is counted, as in the 2s bands of N, O and F, is left out, so its count can be short. That limit may run through a band here, so the marks and centres of H 1s and N 2p may depend on it.", "The rest of the states lies in shells that aren't named, such as most elements' outer s, or in no orbital, as between the atoms. At the conduction-band bottom it is so large that the named shells are a poor description."]}, "run_times": {"this_property": ["Our DFT code, r²SCAN+rVV10 single point with density of states (30 atoms, 60 k-points, 616-point k-mesh for the density of states): 31 s on 16 vCPUs (AMD EPYC)."]}}